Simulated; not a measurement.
{"formula": "Cs2Li2NpS4", "space_group": "C2/m", "property": "Mössbauer parameters", "of": {"nucleus": "237Np"}, "method": {"name": "r²SCAN+rVV10", "program": "dft", "known_error": "In our tests its isomer shifts missed 6 measured ones by 6 mm/s on average, of a range of 92."}, "notes": ["The parameters are for atoms at rest. They are calculated with harder PAW data than usual. Velocities are for the γ ray of 59.54 keV. The coupling is eQVzz, for the ground level's tabulated quadrupole moment Q of +3886 mb (Stone, IAEA, INDC(NDS)-0833, 2021).", "The isomer shift is against NpAl₂, from the density at the nucleus by a straight line that is fitted to the measured shifts of 6 sites. So few sites, of which only one is in a metal, make the known error itself unsure. The one of Np(VI) was missed by 16 mm/s when it was left out of the fit. We haven't compared this nucleus's calculated couplings with measured ones.", "Spin–orbit coupling is left out, which can move the gradients at and beside Np. In our tests it moved some heavy elements' by next to nothing, and Bi's in Bi₂Se₃ by over half.", "The gradients are those of the magnetic state, whose order, uneven filling of the orbitals or slight distortion can give a site a gradient or an asymmetry that the structure's symmetry forbids.", "The remaining notes are on the crystal's structure and ground state.", "A partly filled 5f shell has several states in r²SCAN, and a calculation can end in one that is up to 0.1 eV per atom above the lowest, with another gap and another ranking of the magnetic orders.", "The ground state's moments on neptunium are the spins alone, without the orbital moments that spin–orbit coupling brings. The real moments on neptunium, and their order, may be quite different, or they may vanish.", "r²SCAN puts the filled 5f levels of neptunium too high and the empty ones too low, so the real gap may be much wider than r²SCAN's.", "With spin–orbit coupling a gap in r²SCAN+rVV10 is usually too narrow, so it needn't be nearer the real one than the gap without.", "r²SCAN+rVV10 can choose the wrong magnetic order, or give one to a crystal that really has none."], "values": {"sites": {"Np": {"isomer_shift_mm_per_s": -3, "quadrupole_coupling_mm_per_s": null}}}, "structure": {"cell": {"a": 14.979, "b": 4.136, "c": 7.902, "beta": 108.66}, "sites": [["Cs", "4i", 0.1403, 0, 0.5621], ["Li", "4i", 0.3191, 0, 0.0151], ["Np", "2a", 0, 0, 0], ["S", "4i", 0.1885, 0, 0.1453], ["S", "4i", 0.4817, 0, 0.2159]], "relaxed_in": "r²SCAN+rVV10", "starting_structure": "a calculated one from the Alexandria database"}, "ground_state": {"method": "r²SCAN+rVV10", "program": "dft", "energy_above_hull_meV_per_atom": 0, "magnetic_order": "antiferromagnetic"}, "notes_on_the_results": {"notes": ["At Np the calculation gives a quadrupole coupling eQVzz of +34.33 mm/s, from Vzz = +17.5 at 72° to its shortest bond (to S) and η = 0.05, with Vzz in 10²¹ V/m².", "No quadrupole coupling is given as a value, since the f shell may be partly filled, and this calculation can't be relied on for which of its orbitals are filled.", "No hyperfine field is given, since at Np it usually comes mostly from the 5f electrons' orbital moment, which needs spin–orbit coupling."]}, "run_times": {"this_property": ["r²SCAN+rVV10 single point with electric field gradients (18 atoms, 100 k-points, spin-polarised, 800 eV cutoff): 17 min on 32 vCPUs (Intel Xeon)."]}}